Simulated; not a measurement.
{"formula": "Cs2TlAg2Br7", "space_group": "I4/mmm", "property": "electric field gradients and quadrupole couplings", "method": {"name": "r²SCAN+rVV10", "program": "dft", "known_error": "In our tests on 74 crystals, 83 quadrupole couplings of various elements lay typically 10% from the measured ones, and within 25% four times in five, though small ones can be far off."}, "notes": ["The gradients are for atoms at rest. Vzz is the tensor's principal value of largest size. A coupling is the size of eQVzz/h, for the isotope's tabulated quadrupole moment Q (Stone, IAEA, INDC(NDS)-0833, 2021). A site's number counts its element's sites in the structure's order.", "Spin–orbit coupling is left out, which can move the gradients at and beside Tl. In our tests it moved some heavy elements' by next to nothing, and Bi's in Bi₂Se₃ by over half.", "We haven't compared a gradient at Tl with measurement, so the known error doesn't cover it."], "caution": "Some of these results are doubtful; see the notes after them.", "structure": {"cell": {"a": 5.347, "c": 27.704}, "sites": [["Cs", "4e", 0, 0, 0.1786], ["Tl", "2a", 0, 0, 0], ["Ag", "4e", 0, 0, 0.4048], ["Br", "2b", 0, 0, 0.5], ["Br", "4e", 0, 0, 0.3079], ["Br", "8g", 0, 0.5, 0.0875]], "relaxed_in": "r²SCAN+rVV10", "starting_structure": "a calculated one from the Alexandria database"}, "values": {"sites": {"Cs": {"Vzz_1e21_V_per_m2": -0.38, "asymmetry": 0.0, "isotope": "133Cs", "quadrupole_coupling_size_MHz": 0.031, "highest_NQR_line_MHz": 0.007}, "Tl": {"Vzz_1e21_V_per_m2": -1.03, "asymmetry": 0.0}, "Ag": {"Vzz_1e21_V_per_m2": null}, "Br1": {"Vzz_1e21_V_per_m2": 56.6, "asymmetry": 0.0, "Vzz_axis": "along c (towards a neighbouring Ag)", "isotope": "79Br", "quadrupole_coupling_size_MHz": 422, "highest_NQR_line_MHz": 211}, "Br2": {"Vzz_1e21_V_per_m2": 21.2, "asymmetry": 0.0, "Vzz_axis": "along c (towards a neighbouring Ag)", "isotope": "79Br", "quadrupole_coupling_size_MHz": 158, "highest_NQR_line_MHz": 79.1}, "Br3": {"Vzz_1e21_V_per_m2": 40.4, "asymmetry": 0.04, "Vzz_axis": "at right angles to c (towards a neighbouring Ag)", "isotope": "79Br", "quadrupole_coupling_size_MHz": 301, "highest_NQR_line_MHz": 151}}}, "ground_state": {"method": "r²SCAN+rVV10", "program": "dft", "energy_above_hull_meV_per_atom": 40, "magnetic_order": "none"}, "notes_on_the_results": {"notes": ["In 10²¹ V/m², Vzz comes out as −0.8 (asymmetry 0.00) at Ag. That isn't given as a value, since it changes much with the k-points.", "By Löwdin's projections, Br1's p orbital along the axis of Vzz holds 1.51 electrons, and the two across it 1.91 each on average; Br2's p orbital along the axis of Vzz holds 1.72 electrons, and the two across it 1.87 each on average; Br3's p orbital along the axis of Vzz holds 1.62 electrons, and the two across it 1.88 each on average. These counts move charge from anions to cations, so they compare only between sites with like neighbours, and to about 0.03 electron. In our tests such counts followed large changes of a gradient, but not always those of about 10%.", "At Cs and Tl, a coarser mesh of k-points may change the gradient by up to a quarter, or by 0.04 × 10²¹ V/m² where it is small.", "The remaining notes are on the crystal's structure and ground state.", "In our runs, under 1% of the halogen-rich crystals that began from a measured structure were metals without moments. So the real crystal may distort, split its valences or take moments, and have a gap, though HSE06 seldom opened one in such a metal's own structure."]}, "run_times": {"this_property": ["r²SCAN+rVV10 single point with electric field gradients, 2 runs (12 atoms): 12 s (576 k-points) and 12 s (243 k-points) on 16 vCPUs (Intel Xeon).", "r²SCAN+rVV10 single point (12 atoms, 243 k-points): 16 s on 16 vCPUs (Intel Xeon).", "Together these used 11 vCPU-minutes."]}}